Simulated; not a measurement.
{"formula": "RbKGe2Br6", "space_group": "C2/c", "property": "orbital make-up of the electronic states", "method": {"name": "r²SCAN+rVV10, with Löwdin's projections of the states", "program": "our DFT code", "known_error": "In our tests on 61 crystals, our DFT code and VASP agreed within 0.05 eV on a centre and 1 point on a share nine times in ten, but another choice of orbitals often changes a share by 10 to 60% of itself, and typically moves a centre by 0.1 eV, or by 0.3 for an early metal's d and 0.7 for a metal's p."}, "notes": ["Our DFT code projects the states on free atoms' orbitals, made orthogonal by Löwdin's method, and our own script averages over energy, so counts and shares are approximate.", "A shell's centre is the mean energy of the middle 80% of its filled states, over all its element's atoms, and its marks are the means around their 10% and 90% points. Its count includes its share of the bonds, so a formally empty shell has one too.", "Energies are from the valence-band top, and states are counted down to −17 eV. A shell may have gaps between its marks, so its centre is a mean and needn't be a level. Weight in a distant band can pull a mark far out, and the centre too.", "The shares of the highest filled and the lowest empty state are means over any states that are degenerate with them. Those within 0.3 eV can differ, since a flatter band nearby can outweigh that state.", "The rest of the states lies in shells that aren't named, such as most elements' outer s, or in no orbital, as between the atoms. Most metals' empty p shells aren't projected on, so their neighbours' counts and shares take in part of that weight.", "These states are calculated without spin–orbit coupling, which would split Br 4p and Rb 4p.", "The remaining notes are on the crystal's structure and ground state.", "The gap of a halide in r²SCAN+rVV10 is typically 25 to 35% too narrow, by our tests."], "values": {"filled_shells": {"Rb 4p": {"electrons_per_atom": 6.0, "centre_eV": -10.05, "lower_mark_eV": -10.1, "upper_mark_eV": -10.0}, "K 3p": {"electrons_per_atom": 6.0, "centre_eV": -12.79, "lower_mark_eV": -12.8, "upper_mark_eV": -12.8}, "Ge 4s": {"electrons_per_atom": 1.8, "centre_eV": -6.01, "lower_mark_eV": -10.3, "upper_mark_eV": -0.4}, "Ge 4p": {"electrons_per_atom": 1.8, "centre_eV": null, "lower_mark_eV": null, "upper_mark_eV": -0.8}, "Br 4p": {"electrons_per_atom": 5.4, "centre_eV": -2.03, "lower_mark_eV": -3.8, "upper_mark_eV": -0.9}}, "shares_within_0.3_eV_of_the_valence_band_top_percent": {"Br 4p": 61, "Ge 4s": 26, "Ge 4p": 11, "the rest": 1}, "shares_within_0.3_eV_of_the_conduction_band_bottom_percent": {"Ge 4p": 57, "Br 4p": 24, "Ge 4s": 6, "the rest": 13}, "shares_of_the_highest_filled_state_percent": {"Br 4p": 62, "Ge 4s": 29, "Ge 4p": 9, "the rest": 1}, "shares_of_the_lowest_empty_state_percent": {"Ge 4p": 54, "Br 4p": 24, "Ge 4s": 10, "the rest": 13}}, "structure": {"cell": {"a": 10.639, "b": 16.024, "c": 10.105, "beta": 118.76}, "sites": [["Rb", "4e", 0, 0.0804, 0.25], ["K", "4e", 0, 0.7371, 0.25], ["Ge", "8f", 0.1318, 0.3969, 0.1854], ["Br", "8f", 0.1076, 0.091, 0.6315], ["Br", "8f", 0.1533, 0.445, 0.964], ["Br", "8f", 0.1471, 0.2432, 0.1387]], "relaxed_in": "r²SCAN+rVV10", "starting_structure": "a calculated one from the Alexandria database"}, "ground_state": {"method": "r²SCAN+rVV10", "program": "our DFT code", "energy_above_hull_meV_per_atom": 50, "magnetic_order": "none"}, "notes_on_the_results": {"notes": ["Part of Ge 4p lies far down, among the s bands, which pull its lower mark down to −13.3 eV, and can pull its centre too, which comes out at −3.72 eV, so neither is given as a value.", "The highest energy at which Rb 4p holds most of the states is −9.97 eV, and the next band begins 2.30 eV above that. The highest energy at which K 3p holds most of the states is −12.72 eV, and the next band begins 2.60 eV above that."]}, "run_times": {"this_property": ["Our DFT code, r²SCAN+rVV10 single point with density of states (20 atoms, 3×3×3 k-mesh, 7×7×7 k-mesh for the density of states): 1.8 min on 16 vCPUs (Intel Xeon)."]}}